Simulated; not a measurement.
{"formula": "MnSnF4", "space_group": "P-1", "property": "band gap and magnetic moments under pressure", "method": {"name": "r²SCAN+U (U = 1.7 eV on Mn), from cells of slightly less and more volume with the shape and atoms relaxed, at 0 K", "program": "dft", "known_error": "In our tests of r²SCAN on nine mostly stiff crystals without moments, the gap's dE/d ln V was on average 1.0 eV from the measured one and its dE/dP 7 meV per GPa, though a soft crystal's error per GPa can be many times that, and those tests say nothing of a magnet's slopes."}, "notes": ["The slopes leave out spin–orbit coupling, which can change them.", "The remaining notes are on the crystal's structure and ground state.", "In our tests on five chlorides and bromides, the gap in r²SCAN with a U was up to 1.5 eV too narrow. We have tested no fluoride, whose gap may be several eV too narrow.", "r²SCAN+U can choose the wrong magnetic order, or give one to a crystal that really has none."], "structure": {"cell": {"a": 5.192, "b": 5.552, "c": 6.847, "alpha": 71.22, "beta": 70.49, "gamma": 89.35}, "sites": [["Mn", "1a", 0, 0, 0], ["Mn", "1e", 0.5, 0.5, 0], ["Sn", "2i", 0.2253, 0.7336, 0.5615], ["F", "2i", 0.0246, 0.9883, 0.3095], ["F", "2i", 0.173, 0.4597, 0.3108], ["F", "2i", 0.2303, 0.3664, 0.8691], ["F", "2i", 0.3569, 0.8411, 0.8656]], "relaxed_in": "r²SCAN+U (U = 1.7 eV on Mn)", "starting_structure": "a calculated one from the Alexandria database"}, "values": {"gap_slope_with_pressure_meV_per_GPa": -202, "gap_slope_with_log_volume_eV": 4.75, "least_direct_gap_slope_with_log_volume_eV": 5.36, "log_moment_slope_with_log_volume": 0.03, "hydrostatic_bulk_modulus_GPa": 23.5}, "ground_state": {"method": "r²SCAN+U", "program": "dft", "energy_above_hull_meV_per_atom": 16, "band_gap_eV": 3.41, "band_gap_with_spin_orbit_eV": 3.39, "magnetic_order": "antiferromagnetic"}, "notes_on_the_results": {"notes": ["With 2% less and more volume (steps of 0.02 in ln V), and the shape and atoms relaxed, in the same magnetic order, the pressure changes by +0.50 and −0.44 GPa, which is a bulk modulus of 23.5 GPa. Each 1% of volume changes a by 0.31%, b by 0.39% and c by 0.12%, and the angles too.", "The r²SCAN+U gap changes by −93 meV when squeezed and by +97 meV when stretched, so dE/d ln V is 4.75 eV and dE/dP is −202.3 meV per GPa.", "The least direct gap changes by −107 meV when squeezed and by +107 meV when stretched, so its dE/d ln V is 5.36 eV and its dE/dP is −228.1 meV per GPa.", "The integral of the spin density's size, which is 0.82 μB per atom, changes by −0.06% when squeezed and by +0.06% when stretched, so d ln m/d ln V is 0.03."]}, "run_times": {"this_property": ["r²SCAN+U relaxation in a fixed cell, 11 runs (24 atoms, 128 k-points, spin-polarised): from 56 s (4 steps) to 82 s (5 steps) on 16 vCPUs (AMD EPYC), summing to 13 min.", "r²SCAN+U single point with band energies, 3 runs (24 atoms, 128 k-points, bands at 55 k-points, spin-polarised): 35 to 47 s each on 16 vCPUs (AMD EPYC), summing to 2.0 min.", "Together these used 3.9 vCPU-hours."]}}